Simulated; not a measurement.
{"molecule": "Si(CH2Ph)F3", "what": "The cross section and rate for the ionisation of (benzyl)trifluorosilane by electrons, with its polarisability, in the gas", "formula": "C7H7F3Si", "ligands": {"CH2Ph": "benzyl"}, "about": "Each species is calculated as one molecule in vacuum, in its lowest form found. Molecules are chosen to fill series, and some have never been made.", "series": ["The ions of SiF3X, in the gas", "The ions of Si(CH2Ph)X3, in the gas"], "method": {"structure": "The lowest form found of the neutral, a singlet, from starts that the learned potential OrbMol-v2 proposed. It was relaxed in ωB97X-D3(BJ), in PySCF.", "cross_section": "The binary-encounter-Bethe (BEB) model of Kim and Rudd (Phys. Rev. A 50, 3954), a formula with no fitted constant, on the binding and kinetic energies of Hartree–Fock orbitals from PySCF 2.15.1. Those are in def2-TZVP. The level with the largest share (99%) of the orbital that ωB97X-D3(BJ)'s ion lacks is moved to ωB97M-V's vertical ionisation energy, as is any that lies above that, and the others keep Hartree–Fock's energies, which are often too deep. The rates depend strongly on those levels, so they're rougher than the peak. It's the total over all the ions that a collision gives, but leaves out excitation followed by autoionisation. Orbitals of like energies are listed together. Atoms beyond Ne have that basis uncontracted, and SBKJC core potentials, after Huo and Kim (Chem. Phys. Lett. 319, 576). Ionisation from those cores is left out.", "on_G₀W₀'s_levels": "The same sum, on ωB97X-D3(BJ)'s orbitals in that basis, with their binding energies from PySCF's G₀W₀ (density-fitted, by analytic continuation), and with no level moved. Each estimates a band of the photoelectron spectrum, without spin–orbit coupling, though beyond about 20 eV a real band often breaks up into satellites. Levels that DFT puts deeper than 40 eV only keep DFT's energies, and are marked so. A level's make-up is Löwdin's, in the free atoms' orbitals.", "dipole_and_polarisability": "ωB97M-V without its VV10 term, in PySCF, with all electrons in x2c-TZVPPall and diffuse functions. The polarisability is the electronic part alone, from the dipole in small static fields."}, "checks_against_measurements": ["On 13 measured peak cross sections of main-group molecules (etchants, CO2 and halides of Si, Ga, Ge and Sn), BEB on Hartree–Fock's levels is off by a mean of 1.54 Å² (20.6%), and it misses the limits that were set beforehand (20% in values, 50% in their differences, and 85% of those with the right sign). Its mean signed error is -9.8%, and its largest is 3.71 Å². Its differences between related molecules are 38% off, and 10 of the 11 that are clearly not zero have the right sign. On those 13, BEB on G₀W₀'s levels is off by 22.7%, and misses the limits too. On 7 more (alcohols, oxides of nitrogen and C2H2), which are too few to judge, the two are off by 12.5% and 20.6%, or 16.1% and 19.5% with a rough value for SiMe4.", "The rates, and the cross sections away from the peak, aren't checked.", "On 240 measured photoelectron bands up to 20 eV, of 50 small closed-shell molecules with no metal (matched in order), G₀W₀ is off by a mean of 0.24 eV (1.6%) and at most 1.0 eV, which passes the limit of 3% that was set beforehand. On 58 measured first bands of closed shells, many with heavy atoms, G₀W₀ is off by a mean of 0.15 eV (1.3%) and at most 0.5 eV, which passes the limit of 3% that was set beforehand. Radicals' aren't checked.", "On 16 measured polarisabilities (of hydrides, halides, three metallocenes and OsO4), ωB97M-V is off by a mean of 0.31 Å³ (3.6%), which passes the limit of 6% that was set beforehand, as do its trends. It had no case like this one, so this counts as unchecked."], "vertical_ionisation_energy_eV": {"ωB97M-V": 9.06, "PBE0-D3(BJ)": 8.99, "r²SCAN-D4": 8.9, "B2GP-PLYP-D3(BJ)": 9.12}, "Hartree–Fock_orbitals_[binding_eV,kinetic_eV,electrons]": [[9.1, 29.7, 2, "moved to the ionisation energy"], [9.4, 28.0, 2], [13.3, 31.4, 2], [13.6, 36.8, 4], [15.3, 34.1, 4], [16.0, 33.6, 4], [17.4, 36.3, 2], [17.6, 45.7, 2], [17.6, 86.5, 2], [18.1, 79.6, 4], [18.8, 80.3, 4], [19.1, 33.1, 2], [19.4, 67.1, 2], [20.2, 76.5, 4], [21.8, 52.0, 2], [22.3, 55.2, 2], [22.7, 38.2, 2], [25.9, 39.1, 2], [27.8, 42.1, 2], [28.9, 39.1, 2], [31.7, 38.9, 2], [43.8, 102.5, 6], [306.0, 435.9, 14], [715.8, 1013.4, 6]], "BEB_cross_section_Å²": {"10 eV": 0.262, "12 eV": 0.96, "15 eV": 2.14, "20 eV": 5.17, "30 eV": 11.1, "50 eV": 16.8, "70 eV": 18.5, "100 eV": 18.7, "200 eV": 15.5, "500 eV": 9.51, "1000 eV": 5.87}, "its_peak": {"eV": 86, "Å²": 18.8}, "BEB_rate_coefficient_for_Maxwellian_electrons_m³_per_s": {"kT = 2 eV": {"value": 4.6e-16, "with_the_methods'_highest_and_lowest_ionisation_energies": [4.5e-16, 4.9e-16]}, "kT = 3 eV": {"value": 3.3e-15, "with_the_methods'_highest_and_lowest_ionisation_energies": [3.3e-15, 3.4e-15]}, "kT = 5 eV": {"value": 2.1e-14, "with_the_methods'_highest_and_lowest_ionisation_energies": [2e-14, 2.1e-14]}, "kT = 10 eV": {"value": 1.1e-13, "with_the_methods'_highest_and_lowest_ionisation_energies": [1.1e-13, 1.1e-13]}}, "on_G₀W₀'s_levels": {"G₀W₀_levels_[binding_eV,kinetic_eV,electrons,make-up]": [[9.2, 32.3, 2, "93% C 2p"], [9.5, 30.1, 2, "98% C 2p"], [12.4, 39.7, 4, "73% C 2p, 22% H 1s"], [12.5, 33.5, 2, "79% C 2p"], [13.8, 38.8, 2, "71% C 2p"], [14.1, 38.2, 2, "63% C 2p, 24% H 1s"], [14.6, 45.6, 2, "62% C 2p, 21% F 2p"], [14.7, 36.2, 2, "68% C 2p, 23% H 1s"], [15.4, 90.3, 2, "100% F 2p"], [15.8, 76.3, 4, "78% F 2p"], [16.1, 41.6, 2, "72% C 2p"], [16.3, 59.7, 4, "52% F 2p, 21% C 2p"], [16.6, 79.2, 2, "91% F 2p"], [17.2, 63.5, 2, "70% F 2p"], [17.6, 36.6, 2, "51% C 2p, 20% H 1s"], [17.9, 68.3, 2, "72% F 2p"], [18.1, 75.3, 2, "85% F 2p"], [19.7, 43.6, 2, "46% C 2p, 24% C 2s"], [19.7, 62.4, 2, "60% F 2p"], [20.0, 38.6, 2, "53% C 2p, 29% C 2s"], [22.5, 40.2, 2, "47% C 2s, 27% C 2p"], [23.7, 42.9, 2, "59% C 2s, 27% C 2p"], [24.7, 39.5, 2, "59% C 2s, 24% C 2p"], [26.8, 39.5, 2, "73% C 2s"], [37.6, 105.7, 4, "88% F 2s"], [38.4, 96.9, 2, "82% F 2s"], [280.0, 435.4, 14, "99% C 1s", "DFT's"], [674.1, 1012.8, 6, "100% F 1s", "DFT's"]], "BEB_cross_section_Å²": {"10 eV": 0.222, "12 eV": 0.878, "15 eV": 2.44, "20 eV": 6.41, "30 eV": 13.3, "50 eV": 19.5, "70 eV": 21.3, "100 eV": 21.2, "200 eV": 17.6, "500 eV": 10.7, "1000 eV": 6.57}, "its_peak": {"eV": 83, "Å²": 21.5}, "BEB_rate_coefficient_for_Maxwellian_electrons_m³_per_s": {"kT = 2 eV": 4.8e-16, "kT = 3 eV": 3.7e-15, "kT = 5 eV": 2.4e-14, "kT = 10 eV": 1.3e-13}, "agreement": "Its first level, at 9.15 eV, is 1% above ωB97M-V's vertical ionisation energy. Its peak is 14% above that on Hartree–Fock's levels, and its rate at kT = 3 eV is 12% above theirs."}, "in_ωB97M-V": {"dipole_moment_D": 2.29, "mean_polarisability_Å³": 15.2}, "atoms_in_ωB97X-D3(BJ)_Å": "Si 0.000 0.000 0.000; C -1.369 -1.028 -3.132; C -1.289 -2.030 -4.100; C -0.061 -2.346 -4.683; C 1.086 -1.654 -4.291; C 1.004 -0.651 -3.324; C -0.225 -0.323 -2.737; C -0.303 0.737 -1.658; H -2.335 -0.789 -2.676; H -2.193 -2.568 -4.399; H 0.003 -3.132 -5.441; H 2.054 -1.895 -4.740; H 1.909 -0.117 -3.017; H 0.443 1.530 -1.824; H -1.293 1.220 -1.645; F -0.039 1.099 1.142; F 1.418 -0.701 0.073; F -1.092 -1.089 0.358", "run_times": ["ωB97X-D3(BJ) relaxations of a neutral species, with its vibrations, and its single points in four functionals and with spin–orbit coupling, and its ions at that structure, its Hartree–Fock orbitals and its dipole in small fields, in PySCF (18 atoms): 1,880 s on 8 vCPUs (AMD EPYC).", "ωB97X-D3(BJ) single points of a neutral and its cation, with the neutral's Hartree–Fock orbitals and G0W0 levels, in PySCF (18 atoms): 242 s on 8 vCPUs (Intel Xeon)."]}